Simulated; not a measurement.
{"formula": "C6H4Cl2CuN2S", "space_group": "P2_1/m", "property": "magnetic ground state among collinear orders", "method": {"name": "r²SCAN+rVV10", "program": "dft", "known_error": "On insulators without a U in our tests, it told rightly whether a magnet has a net moment or is an antiferromagnet in 124 of 135, missed measured ordered moments by 0.4 μB on average, and gave an order to 9 of 22 that really have none. Its competing phases and elements may have used one too. Put on one zero, their energies agreed within 0.13 meV per atom in nine of ten, but about one magnetic run in fifty ended in another state."}, "notes": ["The moments are spins alone, and a site's is that within a sphere whose radius is about 0.4 of its atom's shortest bond.", "r²SCAN binds monovalent Cu in halides too weakly against divalent Cu and the metal, by 0.3 to 0.5 eV for each Cu atom in our tests against measurement. So it makes the real CuCl, CuBr and CuI unstable, and halides with less Cu too stable.", "Without a U, the gap in r²SCAN+rVV10 of a compound with moments on an open d shell can be several times too narrow."], "caution": "Some of these results are doubtful; see the notes after them.", "values": {"magnetic_order": "antiferromagnetic", "kind_of_order_is_decided_in_this_method": true, "net_moment_μB_per_formula_unit": 0.0, "site_moments_μB": {"Cu": [0.61, -0.61], "N": [0.05, -0.05], "Cl": [0.09, -0.09]}, "list_of_orders": [{"order": "the ground state's order (spins opposed in none of the Cu–Cu pairs at 3.68 Å, all at 6.20 Å and none at 8.70 Å)", "energy_meV_per_magnetic_atom": -6.9}, {"order": "spins opposed in all of the Cu–Cu pairs at 3.68 Å, all at 6.20 Å and all at 8.70 Å", "energy_meV_per_magnetic_atom": -6.9}, {"order": "spins opposed in none of the Cu–Cu pairs at 3.68 Å, all at 6.20 Å and all at 8.70 Å", "energy_meV_per_magnetic_atom": -6.8}, {"order": "spins opposed in all of the Cu–Cu pairs at 3.68 Å, all at 6.20 Å and none at 8.70 Å", "energy_meV_per_magnetic_atom": -6.7}, {"order": "parallel spins", "energy_meV_per_magnetic_atom": 0}]}, "structure": {"cell": {"a": 3.681, "b": 12.391, "c": 8.694, "beta": 98.87}, "sites": [["Cu", "2a", 0, 0, 0], ["C", "4f", 0.0033, 0.1342, 0.6321], ["C", "4f", 0.0316, 0.692, 0.2315], ["C", "4f", 0.0471, 0.1928, 0.5026], ["N", "4f", 0.0638, 0.6516, 0.0898], ["H", "4f", -0.0015, 0.0471, 0.6329], ["H", "4f", 0.083, 0.1511, 0.3965], ["S", "2e", 0.9037, 0.25, 0.0304], ["Cl", "4f", 0.4642, 0.0607, 0.1831]], "relaxed_in": "r²SCAN+rVV10", "starting_structure": "a measured one from the Crystallography Open Database"}, "ground_state": {"method": "r²SCAN+rVV10", "program": "dft", "energy_above_hull_meV_per_atom": 264}, "notes_on_the_results": {"notes": ["By their coarse meshes of k-points, the list's energies can be several meV off.", "Spins are parallel out to 3.68 Å, and opposed in all of the Cu–Cu pairs at 6.20 Å and in all at 7.21 Å. The spins form alternating (010) layers, 6.2 Å apart.", "This is the lowest state found from 15 collinear starts. The list's distances and energies, per Cu, are from rougher runs with fewer k-points, on the structure relaxed from parallel spins. With the two compared states relaxed and with the full k-points, this state lies 7.1 meV per Cu below parallel spins. The list leaves out further states, from −6.6 up."]}}